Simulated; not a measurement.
{"formula": "IrSi3", "space_group": "P6_3mc", "property": "relaxed structure and ground state", "method": {"name": "r²SCANh", "program": "dft", "in_general": "The crystal is relaxed with density functional theory in a plane-wave PAW code, using r²SCANh, a hybrid of r²SCAN with a tenth of exact exchange, with spin. DFT starts from a learned potential's guess (PET-MAD or PET-OMat) where that lies near the starting structure, and from the starting structure too where the guess goes far. A few collinear magnetic orders are tried wherever a moment survives, and the relaxation keeps the starting symmetry unless such an order lowers it. All this is at 0 K, for perfectly ordered crystals, without zero-point energy, spin–orbit coupling, a Hubbard U or long-range dispersion forces. Here r²SCAN relaxes each crystal first and searches its magnetic orders. r²SCANh then relaxes it again on a coarser k-mesh, and its energy is corrected to the usual mesh by the change that r²SCAN shows between the two. That leaves an error of about 2 meV per atom in an insulator, and up to 20 in a metal. Where both functionals give a crystal no moments and a gap of over 0.15 eV, and r²SCAN shows that the coarser mesh displaces its structure, that is corrected in the same way."}, "notes": ["r²SCANh began from r²SCAN's result, and ran on a coarser k-mesh. Its energy is corrected to the usual mesh by the change that r²SCAN shows between the two, which in a metal leaves it uncertain by 5 to 20 meV per atom."], "structure": {"cell": {"a": 4.716, "c": 6.385}, "sites": [["Ir", "2b", "1/3", "2/3", 0], ["Si", "6c", 0.1675, 0.8325, 0.3248]], "relaxed_in": "r²SCANh", "starting_structure": "a calculated one from the Materials Project", "before_relaxation": {"space_group": "P6_3mc", "cell": {"a": 4.778, "c": 6.423}, "sites": [["Ir", "2b", "1/3", "2/3", 0], ["Si", "6c", 0.1673, 0.8327, 0.3268]]}}, "values": {"volume_Å3_per_atom": 15.37, "density_g_per_cm3": 7.47, "formation_energy_eV_per_atom": 0.073, "band_gap_eV": 0.0, "magnetic_order": "ferromagnetic", "net_spin_moment_μB_per_formula_unit": 0.37, "largest_atomic_spin_moment_μB": 0.12}, "notes_on_the_results": {"notes": ["Relaxed IrSi₃: space group P6_3mc, 8 atoms in the primitive cell, 15.37 Å³ per atom, 7.47 g/cm³", "Neighbours: Ir has 9 Si (3 at 2.48 and 6 at 2.61 Å). Si has 4 Si (2 at 2.35 and 2 at 2.37 Å) and 3 Ir (1 at 2.48 and 2 at 2.61 Å).", "Formation energy: 0.073 eV per atom, from fcc Ir (space group Fm-3m) and Si (space group Fd-3m).", "Magnetism: ferromagnetic, with a net moment of 0.37 μB per formula unit (μ₀M = 0.071 T). The moments within atomic spheres, whose radii are about 0.4 of each atom's shortest bond and so grow with it, are Ir 0.12, Si 0.04 μB. r²SCAN gives smaller moments or none. These came from a start with parallel high spins in r²SCANh, which ended 2 meV per atom below its run from r²SCAN's state, before any atom moved. Opposed spins of that size weren't tried, so they may lie lower.", "r²SCAN had relaxed the crystal to 15.47 Å³ per atom.", "Band gap (r²SCANh): none, so it is a metal."]}, "run_times": {"this_calculation": ["The learned potential PET-MAD, first guess at the structure, which DFT may not use (8 atoms): 11 s on 4 vCPUs (Intel Xeon).", "r²SCAN single point, 12 runs (8 atoms): from 4 s (108 k-points) to 20 s (968 k-points, spin-polarised) on 4 vCPUs (AMD EPYC), summing to 1.9 min.", "r²SCAN single point, 4 runs (16 atoms, 192 k-points, spin-polarised, light settings): 12 to 15 s each on 16 vCPUs, summing to 52 s.", "r²SCAN relaxation (8 atoms, 384 k-points, 5 steps): 10 s on 4 vCPUs (AMD EPYC).", "r²SCAN relaxation (8 atoms, 968 k-points, 5 steps): 7 s on 16 vCPUs (AMD EPYC).", "r²SCANh single point, 3 runs (8 atoms, 108 k-points): from 14 s to 1.8 min (spin-polarised) on 16 vCPUs, summing to 3.7 min.", "r²SCANh relaxation, 2 runs (8 atoms, 108 k-points): 93 s (7 steps) and 5.4 min (spin-polarised, 5 steps) on 16 vCPUs (Intel Xeon).", "Together these used 3.3 vCPU-hours."]}}